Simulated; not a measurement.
{"series": "A free film of a compound in the phase cubic (Fm-3m) with (110) faces, 8 layers of cations thick, at its crystal's own lattice, with 2 × (H2O taken up) on each face of the cell", "what_changes": "the compound", "about": "These values are gathered from the members' own records, and the series may have further members that aren't given here. A pair of members is compared in the methods that have both. The methods disagree on it if two put it in opposite orders, each by more than any stated margin, and it's otherwise too close to tell if one is within that margin. Signs are counted likewise. A percentage is null where the mean size is within the margin. Agreement between methods doesn't show that they're right.", "quantities": [{"quantity": "the film's energy over the compound's usual crystal, against free H2O at 0 K, in meV per cation", "methods_and_checks": ["Single points, in VASP unless another code is named, on r²SCAN+rVV10 structures that the learned potential PET-MAD searched, at 0 K with static nuclei. One-shot HSE06 is HSE06's energy and levels on r²SCAN+rVV10's orbitals, without self-consistency. r²SCAN+rVV10's adsorption energies of water, with no vibrations, against 10 heats measured on oxides' powders: 39% off on average (our mark is 25%), and 10 are too large in size; the changes between them are 59% off (mark 50%), and 26 of 33 go the right way. This missed our marks. r²SCAN+rVV10's adsorption energies of water and ammonia, with no vibrations, against 6 from thermal desorption off single faces of TiO2 and MgO: 24% off on average (our mark is 25%), and 5 are too large in size; the changes between them are 40% off (mark 50%), and 6 of 6 go the right way. This met our marks. r²SCAN+rVV10's surface energies with water, against 7 measured on powders: 62% off on average (our mark is 25%), and 0 are too large in size; the changes between them are 92% off (mark 50%), and 13 of 17 go the right way. This missed our marks. A search with twice the effort, from another seed, found a lower form, by over 0.02 J/m², in 3 of 34 films with an ending or moved ions that keep their phase. The largest gain was 0.09 J/m², or 8% of their mean surface energy. The records give the forms so found, but a film with no such start may have missed as much."], "members": [{"member": "HfO2", "note": "It has left its phase, as it was cut, and its middle fits the polar orthorhombic (Pca2₁) crystal.", "r²SCAN+rVV10": 129.2, "r²SCAN": 111.7, "PBEsol": 89.0, "LDA": 36.8, "one-shot HSE06": 120.2}, {"member": "ZrO2", "note": "It has left its phase, as it was cut, and its middle fits the polar orthorhombic (Pca2₁) crystal.", "r²SCAN+rVV10": 114.7, "r²SCAN": 98.5, "PBEsol": 74.4, "LDA": 22.9, "one-shot HSE06": 107.0}], "agreement": {"margin": 3.0, "all methods": {"on_each_member's_sign": {"agree": 2, "disagree": 0}, "on_each_pair's_order": {"agree": 1, "disagree": 0}}, "r²SCAN against r²SCAN+rVV10": {"on_each_member's_sign": {"agree": 2, "disagree": 0}, "on_each_pair's_order": {"agree": 1, "disagree": 0}, "mean_difference": -16.8, "mean_absolute_difference_as_percent_of_the_mean_size": 13.8, "mean_absolute_difference_in_changes_between_members_as_percent_of_their_mean_size": 9.0}, "PBEsol against r²SCAN+rVV10": {"on_each_member's_sign": {"agree": 2, "disagree": 0}, "on_each_pair's_order": {"agree": 1, "disagree": 0}, "mean_difference": -40.2, "mean_absolute_difference_as_percent_of_the_mean_size": 33.0, "mean_absolute_difference_in_changes_between_members_as_percent_of_their_mean_size": 0.7}, "LDA against r²SCAN+rVV10": {"on_each_member's_sign": {"agree": 2, "disagree": 0}, "on_each_pair's_order": {"agree": 1, "disagree": 0}, "mean_difference": -92.1, "mean_absolute_difference_as_percent_of_the_mean_size": 75.5, "mean_absolute_difference_in_changes_between_members_as_percent_of_their_mean_size": 4.1}, "one-shot HSE06 against r²SCAN+rVV10": {"on_each_member's_sign": {"agree": 2, "disagree": 0}, "on_each_pair's_order": {"agree": 1, "disagree": 0}, "mean_difference": -8.35, "mean_absolute_difference_as_percent_of_the_mean_size": 6.8, "mean_absolute_difference_in_changes_between_members_as_percent_of_their_mean_size": 9.0}}}, {"quantity": "the film's gap, in eV", "methods_and_checks": ["Single points, in VASP unless another code is named, on r²SCAN+rVV10 structures that the learned potential PET-MAD searched, at 0 K with static nuclei. One-shot HSE06 is HSE06's energy and levels on r²SCAN+rVV10's orbitals, without self-consistency. The crystals' ionisation energies in HSE06, one-shot or self-consistent, against 9 from photoemission on oxides and GaN: 7% off on average (our mark is 10%), and 3 are too large in size; the changes between them are 71% off (mark 50%), and 24 of 27 go the right way. This missed our marks. A search with twice the effort, from another seed, found a lower form, by over 0.02 J/m², in 3 of 34 films with an ending or moved ions that keep their phase. The largest gain was 0.09 J/m², or 8% of their mean surface energy. The records give the forms so found, but a film with no such start may have missed as much. With hydrogen on the faces, the levels depend on which of several nearly tied arrangements is lowest. In 33 of our first 94 watered films with several forms, those within 0.1 eV of each other differed by over 0.5 eV in the vacuum's step, and by up to 1.9 eV, or 30% of an ionisation energy. One-shot gaps are wider than self-consistent ones by 10% in TiO2, 32% in CeO2, and within 5% of them in our other compounds that had both."], "members": [{"member": "HfO2", "note": "It has left its phase, as it was cut, and its middle fits the polar orthorhombic (Pca2₁) crystal.", "r²SCAN+rVV10": 4.91, "one-shot HSE06": 5.82}, {"member": "ZrO2", "note": "It has left its phase, as it was cut, and its middle fits the polar orthorhombic (Pca2₁) crystal.", "r²SCAN+rVV10": 4.49, "one-shot HSE06": 5.72}], "agreement": {"margin": 0.05, "one-shot HSE06 against r²SCAN+rVV10": {"on_each_member's_sign": {"agree": 2, "disagree": 0}, "on_each_pair's_order": {"agree": 1, "disagree": 0}, "mean_difference": 1.07, "mean_absolute_difference_as_percent_of_the_mean_size": 22.8, "mean_absolute_difference_in_changes_between_members_as_percent_of_their_mean_size": 76.2}}}]}